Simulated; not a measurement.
{"formula": "NaTlCa2F8", "space_group": "Pmmm", "property": "orbital make-up of the electronic states", "method": {"name": "r²SCAN, with Löwdin's projections of the states", "program": "our DFT code", "known_error": "In our tests on 61 crystals, our DFT code and VASP agreed within 0.05 eV on a centre and 1 point on a share nine times in ten, but another choice of orbitals often changes a share by 10 to 60% of itself, and typically moves a centre by 0.1 eV, or by 0.3 for an early metal's d and 0.7 for a metal's p."}, "notes": ["Our DFT code projects the states on free atoms' orbitals, made orthogonal by Löwdin's method, and our own script averages over energy, so counts and shares are approximate.", "A shell's centre is the mean energy of the middle 80% of its filled states, over all its element's atoms, and its marks are the means around their 10% and 90% points. Its count includes its share of the bonds, so a formally empty shell has one too.", "What a shell has below the lowest energy that is counted, as in the 2s bands of N, O and F, is left out, so its count can be short.", "Energies are from the valence-band top, and states are counted down to −12 eV, or −17 for Tl 6s. A shell may have gaps between its marks, so its centre is a mean and needn't be a level. Weight in a distant band can pull a mark far out, and the centre too.", "The shares of the highest filled and the lowest empty state are means over any states that are degenerate with them. Those within 0.3 eV can differ, since a flatter band nearby can outweigh that state.", "The rest of the states lies in shells that aren't named, such as most elements' outer s, or in no orbital, as between the atoms. Most metals' empty p shells aren't projected on, so their neighbours' counts and shares take in part of that weight.", "The empty d shell of Ca is projected on for the shares, and not for the counts.", "The d shell of Ca is wide enough to take in part of the neighbours' states, so its weight in the filled states can be too high.", "These states are calculated without spin–orbit coupling, which would split Tl 6p.", "The remaining notes are on the crystal's structure and ground state.", "The gap of a halide in r²SCAN is typically 25 to 35% too narrow, by our tests."], "structure": {"cell": {"a": 3.899, "b": 5.415, "c": 7.623}, "sites": [["Na", "1a", 0, 0, 0], ["Tl", "1c", 0, 0, 0.5], ["Ca", "2t", 0.5, 0.5, 0.236], ["F", "2o", 0.5, 0.256, 0], ["F", "2p", 0.5, 0.2417, 0.5], ["F", "4u", 0, 0.2512, 0.271]], "relaxed_in": "r²SCAN", "starting_structure": "a calculated one from the Alexandria database"}, "values": {"filled_shells": {"Tl 6s": {"electrons_per_atom": 0.6, "centre_eV": -5.43, "lower_mark_eV": -5.7, "upper_mark_eV": -4.8}, "Tl 6p": {"electrons_per_atom": 0.5, "centre_eV": -3.46, "lower_mark_eV": -3.8, "upper_mark_eV": -2.4}, "F 2p": {"electrons_per_atom": 5.7, "centre_eV": -1.96, "lower_mark_eV": -3.6, "upper_mark_eV": -0.7}}, "shares_within_0.3_eV_of_the_valence_band_top_percent": {"F 2p": 98, "Ca 3d": 1, "the rest": 1}, "shares_within_0.3_eV_of_the_conduction_band_bottom_percent": {"Tl 6s": 51, "F 2p": 29, "Ca 3d": 1, "the rest": 19}, "shares_of_the_highest_filled_state_percent": {"F 2p": 98, "Ca 3d": 1, "the rest": 1}, "shares_of_the_lowest_empty_state_percent": {"Tl 6s": 49, "F 2p": 25, "Ca 3d": 1, "the rest": 25}}, "ground_state": {"method": "r²SCAN", "program": "our DFT code", "energy_above_hull_meV_per_atom": 26, "magnetic_order": "none"}, "run_times": {"this_property": ["Our DFT code, r²SCAN single point with density of states, 2 runs (12 atoms, 140 k-points, 1,120-point k-mesh for the density of states): 16 to 20 s each on 16 vCPUs (Intel Xeon).", "Of these, the runs added for the analysis of the shells (methods run: r²SCAN) used 4.3 vCPU-minutes.", "Of these, the runs added for the analysis of the band edges (methods run: r²SCAN) used 5.3 vCPU-minutes.", "A calculation may also rest on runs that weren't added for it."]}}